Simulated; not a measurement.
{"formula": "AlN", "space_group": "F-43m", "property": "the electronic and static permittivities, Born charges and optical vibrations at Γ", "method": {"name": "the dielectric response, starting from the crystal as relaxed in B3LYP", "program": "our DFT code", "run_in": "B3LYP", "as_run": ["Our DFT code calculated the response to a field and the vibrations at Γ by perturbation theory in B3LYP, for the relaxed crystal."], "by_quantity": ["birefringence: B3LYP, of the electrons alone, at long wavelengths; in size", "refractive index: B3LYP, of the electrons alone, at long wavelengths"], "in_general": "Perturbation theory gives the electronic permittivity and, except in most magnets, the Born charges. Where it can't take the ground state's functional, another stands in. Harmonic vibrations give the ions' part. Against measurements, r²SCAN's electronic permittivity was typically 5% off (HSE06's 2%), at worst 31% high or 66% low, and the top frequency 3%. Across 120 crystals, r²SCAN's static permittivity was typically 4% off below 20, and 21% above. Our DFT code gives the electrons' response and force constants. A repeat uses VASP. Our own scripts take slopes where runs give only forces or Berry phases, impose symmetry and sum rules, find the modes, and apply Gonze and Lee's formulas."}, "notes": ["Our DFT code calculated the response to a field and the vibrations at Γ by perturbation theory in B3LYP, for the relaxed crystal."], "structure": {"cell": {"a": 4.385}, "sites": [["Al", "4a", 0, 0, 0], ["N", "4c", 0.25, 0.25, 0.25]], "relaxed_in": "B3LYP", "starting_structure": "a calculated one from the Materials Cloud three-dimensional crystals database, as copied in the data set Massive Atomic Diversity"}, "values": {"electronic_permittivity": 4.09, "static_permittivity": 8.0, "refractive_index": 2.022, "birefringence": 0, "lowest_optical_vibration_at_Γ_in_cm⁻¹": 650, "highest_vibration_at_Γ_without_the_longitudinal_shift_in_cm⁻¹": 650, "highest_vibration_at_Γ_with_the_longitudinal_shift_in_cm⁻¹": 911}, "notes_on_the_results": {"notes": ["Electronic permittivity ε∞, with the ions held: 4.09. Well below the gap and above the vibrations, the mean gives a refractive index of 2.022.", "Born charges in e, as means over directions: Al +2.56, N −2.56.", "Static permittivity, with the ions free and the cell held: 8.01. The ions' part comes from the vibration at 650 cm⁻¹, whose kinetic energy is 66% N and 34% Al.", "Optical vibrations at Γ, without the longitudinal shift, in cm⁻¹: 650* (×3). Those marked * are infrared-active. With the field that a long polar wave brings, the highest frequency in any direction is 911 cm⁻¹."]}, "run_times": {"this_calculation": ["Our DFT code, B3LYP DFPT Γ-point phonons with their ground state (2 atoms, 432 k-points): 24 s on 16 vCPUs (Intel Xeon).", "Our DFT code, B3LYP single point (2 atoms, 5×5×5 k-mesh): 5 s on 16 vCPUs (AMD EPYC).", "Our DFT code, B3LYP DFPT permittivity and Born charges with their ground state, 2 runs (2 atoms): 3 s (5×5×5 k-mesh) and 8 s (432 k-points) on 16 vCPUs (Intel Xeon).", "Together these used 11 vCPU-minutes."]}}